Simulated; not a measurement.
{"formula": "CuMg2InS4", "space_group": "I-42m", "property": "point defect", "of": {"defect": "F on S's site"}, "method": {"name": "r²SCAN supercell at one k-point, searched from several starting structures in PBEsol, corrected for its size, and set against HSE06's band edges", "program": "VASP 6.6.1, with our DFT code for the band edges and the permittivity, and pydefect 0.10.1 for the correction"}, "notes": ["Charges from +1 to −1 were calculated, in a supercell of 48 atoms whose images lie 10.5 Å apart. There, at one mean-value k-point, away from Γ, VASP relaxed 13 defect structures with PBEsol, and then, with r²SCAN, the best at each charge that the defect held. A relaxation stops, often at its first step in the second functional, once it is predicted to gain under 4 meV more in the first or 8 meV in the second, and that gain is counted. One that runs out of steps may have up to 50 meV left. The size correction (after Kumagai and Oba) uses a static permittivity of 7.9 to 8.0 by axis.", "F₂ is taken as no richer than at 1000 K and 1 bar, and all else is at 0 K.", "The remaining notes are on the crystal's structure and ground state.", "r²SCAN puts Cu's and Ag's filled d levels too high, so such a compound's gap is typically 0.6 to 1.1 eV too narrow, and can close."], "caution": "Some of these results are doubtful; see the notes after them.", "values": {"host_band_gap_eV": 2.4, "stable_charges": [1, 0, -1], "transition_levels": [{"charges": "+1/0", "above_valence_band_eV": 1.48, "below_conduction_band_eV": 0.93}, {"charges": "0/-1", "above_valence_band_eV": 1.79, "below_conduction_band_eV": 0.61}], "formation_energy_with_fermi_level_at_valence_band_top_eV": {"+1": 0.25, "0": 1.73, "-1": 3.52}, "formation_energy_with_fermi_level_in_mid_gap_eV": 1.45, "growth_for_these_energies": {"favours_the_defect": "most", "chemical_potentials_from_elements_at_0_K_eV": {"F": -4.65, "S": -1.16}, "in_equilibrium_with": ["the phases into which the crystal would decompose, in its place", "elemental Cu", "solid MgS from the Materials Project", "solid CuInS₂ from the Materials Project", "solid MgF₂ from the Materials Project", "solid MgIn₂S₄ from the Materials Project"]}, "unpaired_electrons": {"+1": 0, "0": 1, "-1": 0}, "capture_of_a_carrier": {"charge_before": 0, "captures": "hole", "zero_phonon_line_eV": 1.48, "relaxation_energy_eV": 0.61, "mean_phonon_energy_meV": 22, "huang_rhys_factor": 28.5, "classical_barrier_to_nonradiative_capture_eV": 0.3, "emission_peak_if_radiative_eV": 0.86, "emission_width_at_300_K_eV": 0.43}}, "structure": {"cell": {"a": 5.609, "c": 11.159}, "sites": [["Cu", "2a", 0, 0, 0], ["Mg", "4d", 0, 0.5, 0.25], ["In", "2b", 0, 0, 0.5], ["S", "8i", 0.2385, 0.2385, 0.1223]], "relaxed_in": "r²SCAN", "starting_structure": "a calculated one, made by putting other elements into a structure from the Materials Project or the Crystallography Open Database and relaxing it with the learned potential PET-OMat"}, "ground_state": {"method": "r²SCAN", "program": "our DFT code", "energy_above_hull_meV_per_atom": 28, "magnetic_order": "none"}, "notes_on_the_results": {"notes": ["Aligned by the mean electrostatic potential, HSE06's valence-band top lies 0.77 eV below r²SCAN's, and its conduction-band bottom 0.09 eV above r²SCAN's, whose gap is 1.54 eV with the supercell's settings. Unless it is said below, a deep level stays put while those edges move, so its depth changes by that edge's shift.", "At a charge of +1, it has 2 Mg at 1.92 Å, where S had 1 Cu at 2.33 Å, 2 Mg at 2.44 Å and 1 In at 2.48 Å (of which 1 Cu is now 3.63 Å away and 1 In is now 3.48 Å away), and lies 0.8 Å off the site. At a charge of 0, with one unpaired electron and 43% of the atoms' spin on one In, it has 2 Mg at 1.91 Å, where S had 1 Cu at 2.33 Å, 2 Mg at 2.44 Å and 1 In at 2.48 Å (of which 1 Cu is now 3.58 Å away and 1 In is now 3.03 Å away), and lies 0.9 Å off the site. At a charge of −1, it has 2 Mg at 1.88 Å, where S had 1 Cu at 2.33 Å, 2 Mg at 2.44 Å and 1 In at 2.48 Å (of which 1 Cu is now 3.59 Å away and 1 In is now 3.11 Å away), and lies 1.3 Å off the site.", "These energies put the crystal 28 meV per atom above its competing phases of other formulas, which is within the functional's error, so it is taken as level with them, which narrows the chemical potentials' range or fixes them.", "At a charge of 0 the defect can capture a hole from the valence-band top, which frees 1.48 eV. The atoms then move, by 8.4 amu^½ Å in mass-weighted distance, and give 0.61 eV to phonons, so the emission peaks at 0.86 eV. Of that relaxation, 0.08 eV is the correction for the cell's size, mostly for the ions' polarisation beyond it. The motion and its forces are only those within the cell. By the forces that set off that motion, the phonons' mean energy is 22 meV, and so the Huang–Rhys factor is 28. That makes the band 0.27 eV wide at half its height in the cold, and 0.43 eV at 300 K. The two states' parabolas cross 0.30 eV up, which is the classical barrier to capture without light. Any error in HSE06's gap passes into these energies. Stiff modes rule the phonons' mean energy, so the Huang–Rhys factor is a lower bound. In our tests in GaN, this method's emission peaks were 0.15 to 0.9 eV too low.", "Only the nearest neighbours are listed, so longer bonds may be left out. HSE06 often makes so wide a gap too narrow, by a few tenths of an eV or, in the widest, by over 2 eV, so levels may lie further from one edge or both than is given, and one just inside the true gap may be missed. The edges' error also passes into the formation energies of charged states, and of those with a shallow or localised carrier."], "on_the_method": {"known_error": "Twenty donors' levels were 0.15 eV from measured ones on average, but the seven deeper than 0.1 eV were 0.4 off and the worst 1.4; formation energies were 0.5 eV off for Schottky and Frenkel pairs, nearly all in halides, and a like calculation of neutral oxygen vacancies was 0.8 eV off."}}, "run_times": {"this_property": ["Our DFT code, r²SCAN single point (8 atoms, 75 k-points): 8 s on 4 vCPUs (AMD EPYC).", "Our DFT code, HSE06 single point (8 atoms, 75 k-points): 22 s on 16 vCPUs (AMD EPYC).", "Our DFT code, r²SCAN single point with band energies (8 atoms, 5×5×5 k-mesh, bands at 4 k-points): 8 s on 4 vCPUs (AMD EPYC).", "Our DFT code, r²SCAN DFPT Γ-point phonons, permittivity and Born charges with their ground state (8 atoms, 5×5×5 k-mesh, further k-points of its own for the field's response): 29 s on 16 vCPUs (AMD EPYC).", "pydefect, finite-size charge corrections, 13 runs: 2 to 3 s each on 4 vCPUs (Intel Xeon), summing to 29 s.", "Its runs, timed or not, include those on the perfect crystal, and any on an element, but not those behind its hull of competing phases."]}}